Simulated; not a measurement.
{"formula": "Mg3Pd3Ga2", "space_group": "Cmcm", "property": "optical response and colour of a metal", "method": {"name": "r²SCAN", "program": "dft", "known_error": "In our tests on 21 metals, its reflectance near 633 nm missed the measured one by 4 percentage points in the median, but by 19 to 28 in copper, TiN and AuAl₂, and in an earlier test by 38 in VN."}, "notes": ["The spectrum is that of independent particles, without local fields or spin–orbit coupling. The free electrons' damping isn't calculated, but taken as 0.1 eV. The transitions between bands are smeared by 0.1 eV, and their lifetimes, which would smooth peaks and dips, are left out.", "A reflectance is a flat surface's at normal incidence, and the colour is that of its mirror reflection in daylight. They and ε are means over polarisations. The film is free-standing and has that mean ε, and the sunlight is AM1.5G. The sphere is far smaller than the wavelength, and a value for a range is a mean over photon energy. The dip is the lowest clear local minimum from 390 to 750 nm, and its place is only rough.", "The lowest plasmon is taken as the first energy at which ε₁ rises through zero with an ε₂ under 2, or under 5 if that zero is sharp. The strongest peak of energy loss can lie far higher. Over 8 eV ε₁ often grazes zero, so the plasmon can be many eV wide, and another zero could have counted. Its energy hasn't been tested against measurement."], "structure": {"cell": {"a": 4.173, "b": 9.953, "c": 13.121}, "sites": [["Mg", "4c", 0, 0.1827, 0.25], ["Mg", "8f", 0, 0.4413, 0.1109], ["Pd", "4c", 0, 0.8981, 0.25], ["Pd", "8f", 0, 0.112, 0.0576], ["Ga", "8f", 0, 0.2602, 0.6]], "relaxed_in": "r²SCAN", "starting_structure": "a calculated one from the Alexandria database"}, "values": {"unscreened_plasma_energy_of_free_electrons_eV": 5.4, "least_unscreened_plasma_energy_over_polarisations_eV": 4.45, "polarisation_of_plasmon_and_onset": "along a", "lowest_plasmon_eV": 13.45, "interband_onset_eV": null, "reflectance_percent": {"450 nm": 48, "550 nm": 71, "633 nm": 78, "650 nm": 79}, "permittivity_at_633_nm": {"ε1": -15, "ε2": 10}, "dip_in_reflectance": {"wavelength_nm": 440, "reflectance_percent": 47}, "interband_ε2": {"0.5 eV": 116, "0.75 eV": 68, "1 eV": 47, "1.25 eV": 26, "1.5 eV": 18, "2 eV": 9.2, "3 eV": 9.3, "5 eV": 4.3}, "plasmonic_quality_−ε1/ε2_at_633_nm": 1.5, "colour_CIELAB": {"L*": 87, "a*": -1, "b*": 19, "C*": 19}, "sunlight_absorbed_by_an_opaque_piece_percent": 25, "daylight_through_a_10_nm_film_percent": 39, "width_of_hyperbolic_range_eV": 0.0, "absorption_of_a_small_sphere_in_water_um2_per_um3": {"400 to 700 nm": 25, "700 to 1350 nm": 2.6}, "mean_interband_ε2_from_800_to_2500_nm": 49}, "ground_state": {"method": "r²SCAN", "program": "dft", "energy_above_hull_meV_per_atom": 50, "magnetic_order": "none"}, "notes_on_the_results": {"notes": ["The free electrons' plasma energy is 5.40 eV (6.4 along a, 4.4 along b and 5.2 along c). The plasmon is given for light polarised along a, where the crystal conducts best. With the transitions between bands, the lowest plasmon lies at 13.45 eV, where that polarisation's ε₁ rises through zero and ε₂, with the free electrons' part, is 1.0.", "Up to 8 eV, the mean ε₂ of the transitions between bands has a local peak of 9.8 at 3.2 eV. For light polarised along a, the ε₂ of the transitions between bands is already over 1 at 0.3 eV, the lowest energy that is looked at, so no onset is given. A clear window, in which it stays under 1 just above the plasmon, is looked for only where the plasmon lies under 5 eV.", "At 633 nm, depending on the polarisation, it reflects 84% along a, 75% along b and 76% along c, a contrast of 9 points.", "Between 0.5 and 5 eV, a small sphere of it in water absorbs with its most prominent peak at 2.64 eV, where its cross-section for each volume is 42 μm² per μm³ and ε is −3.5 + 5.0i for the polarisation that absorbs most. By 5 eV that cross-section has risen further, to 115. The sphere's plasmon needs ε₁ near −3.5 and a small ε₂."]}, "run_times": {"this_property": ["r²SCAN single point with independent-particle optics (16 atoms, 288 k-points, 144-point k-mesh for the optics, 224 bands, k·p interpolation between the k-points): 42 s on 16 vCPUs (AMD EPYC)."]}}